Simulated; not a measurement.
{"material": "YGe on GaAs(110)", "family": "metallic compounds on III–V and II–VI semiconductors", "design": {"semiconductor": "GaAs", "face": "(110)", "contact": "YGe"}, "name": "YGe on GaAs(110)", "semiconductor": "GaAs", "semiconductor_face": "(110)", "contact": "YGe", "contact_structure": "CrB type", "contact_space_group": "Cmcm", "spin": "none, so any magnetic order is left out", "terminating_element": null, "segregated_element": null, "method": "Periodic cells of alternating semiconductor and contact, each with two interfaces and its own orientation of the contact, which takes the strain. The learned potential PET-MAD chose each cell's endings and arrangement. Our DFT code then relaxed all but the semiconductor's middle in r²SCAN (PAW, 480 eV). A barrier joins r²SCAN's Fermi level to the bulk's HSE06 band edges through the electrostatic potential in that middle, with spin–orbit coupling in the valence edge. It and the interface energy are means of the cell's two interfaces. The interface energy is against the bulk semiconductor and the strained contact, whose strain energy is the learned potential's, at the chemical potentials given, which are in the middle of any range that is left free, and against the pure element for any added atoms. That with no reservoir has each cell at the potentials that favour it least, of those that the two crystals allow. A relaxation has settled once its forces are under 0.12 eV/Å and the next step promises under 0.03 eV, or once they are under 0.35 eV/Å and two steps have gained under 0.03 eV.", "check_against_measurements": {"summary": "This method failed its comparison with measurements on such contacts. Against 47 published barriers of cleanly laid contacts on III–V crystals, nearly all pure metals and two on an antimony-covered face, it was 0.30 eV off (root mean square), and 0.19 eV too low on average. The difference between two contacts on one crystal was 0.22 eV off, which is worse than the 0.17 eV of predicting none, though the difference between two semiconductors under one metal did beat that. These compounds, the ordered alloys and interface energies are unchecked. So these values are this method's, and aren't known to be a real contact's.", "properties": {}}, "notes": ["arsenic's chemical potential is against its layers as r²SCAN relaxed them, which lie much further apart than in grey arsenic", "every interface is clean and at 0 K; the search lets the outer 3 to 4 Å of each crystal mix, which for a reactive metal can take up most or all of the contact, as that may be only 11 Å thick", "the search is short and can miss the lowest arrangement, and the barriers have no image lowering or band bending", "the k-mesh is shifted to leave out the zone's centre, so states at a band's very edge aren't sampled; a negative barrier means that the Fermi level lies in the band, and its size is rough", "VASP supplied the band edges' small steps from the k-mesh to the true extrema, and the spin–orbit shift"], "caution": "Some of these results are doubtful; see the notes after them.", "electron_barrier_eV": 0.27, "hole_barrier_eV": 0.95, "hse06_band_gap_eV": 1.23, "interface_energy_J_per_m2": -0.7, "interface_energy_with_no_reservoir_J_per_m2": 0.65, "values_are": "means over the cells", "cells_without_a_result": 0, "barrier_standard_error_eV": 0.42, "barrier_standard_error_is": "from these cells' scatter", "chemical_potentials_against_the_elements_eV": {"Ga": -0.45, "As": -0.45, "Y": -1.0, "Ge": -1.0}, "cells": [{"contact_face": "(110)", "contact_strains_percent": [1.4, -1.8], "area_angstrom2": 45.5, "formula": "As26Ga22Ge12Y18", "electron_barrier_eV": -0.15, "hole_barrier_eV": 1.38, "interface_energy_J_per_m2": -0.62, "rough_electron_barriers_at_the_semiconductors_upper_and_lower_faces_from_the_field_in_its_middle_eV": [0.1, -0.4], "depth_of_the_deepest_atom_whose_bonding_differs_from_the_bulks_angstrom": 4.0, "k_mesh": [4, 4, 1], "largest_force_eV_per_angstrom": 0.091, "relaxation_settled": true, "thickest_mixed_layer_angstrom": 2.0, "contact_atoms": 30, "contact_atoms_over_3.6_angstrom_from_the_semiconductors": 20, "structure_from_the_learned_potential": {"lattice_angstrom": [[4.01, 5.671, 0.0], [-4.01, 5.671, 0.0], [1.987, 1.967, 39.016]], "species": ["Ge", "Ge", "Ge", "Ge", "Y", "Y", "Y", "Y", "As", "As", "Y", "As", "As", "Ga", "Ga", "Ga", "Ga", "As", "As", "Ga", "As", "Ga", "As", "Ga", "As", "Ga", "As", "Ga", "As", "Ga", "As", "Ga", "As", "Ga", "As", "Ga", "As", "Ga", "As", "Ga", "As", "Ga", "As", "Ga", "As", "Ga", "As", "As", "As", "Ga", "Ga", "Ga", "Y", "Ga", "As", "As", "As", "As", "Y", "Y", "Y", "Y", "Ge", "Ge", "Ge", "Ge", "Y", "Y", "Y", "Y", "Ge", "Ge", "Ge", "Ge", "Y", "Y", "Y", "Y"], "cartesian_positions_angstrom": [[0.021, 8.945, -15.933], [-0.0, 3.273, -15.932], [-1.994, 7.312, -15.116], [2.012, 7.333, -15.104], [2.014, 4.606, -14.298], [-1.994, 4.589, -14.235], [0.056, 1.798, -12.899], [-0.039, 7.47, -12.893], [0.137, 4.612, -12.246], [-0.117, 10.284, -12.25], [-1.993, 4.207, -10.613], [-1.994, 7.23, -10.266], [2.013, 7.21, -10.133], [0.144, 5.803, -9.993], [3.888, 5.803, -9.999], [-1.996, 8.41, -8.099], [2.01, 8.493, -7.937], [0.039, 4.25, -8.049], [-0.026, 9.923, -8.052], [0.0, 0.0, -6.015], [-2.005, 7.088, -6.015], [0.0, 5.671, -6.015], [2.005, 7.088, -6.015], [2.005, 2.835, -4.01], [0.0, 9.924, -4.01], [-2.005, 2.835, -4.01], [0.0, 4.253, -4.01], [-4.01, 5.671, -2.005], [-2.005, 7.088, -2.005], [0.0, 5.671, -2.005], [2.005, 7.088, -2.005], [2.005, 2.835, 0.0], [0.0, 9.924, 0.0], [-2.005, 2.835, 0.0], [0.0, 4.253, 0.0], [0.0, 0.0, 2.005], [-2.005, 7.088, 2.005], [0.0, 5.671, 2.005], [2.005, 7.088, 2.005], [-2.005, 8.506, 4.01], [0.0, 9.924, 4.01], [-2.005, 2.835, 4.01], [0.0, 4.253, 4.01], [0.0, 0.0, 6.015], [-2.005, 7.088, 6.015], [0.0, 5.671, 6.015], [2.005, 7.088, 6.015], [-0.029, 4.23, 8.023], [0.002, 10.012, 8.03], [-1.96, 8.453, 8.029], [1.999, 8.437, 8.024], [3.038, 5.571, 10.041], [-1.95, 4.842, 10.294], [1.137, 4.217, 10.302], [1.942, 7.68, 10.388], [-1.983, 7.605, 10.376], [-0.001, 10.52, 12.217], [-0.019, 4.875, 12.324], [-0.004, 2.026, 12.535], [-0.008, 7.699, 12.563], [2.026, 4.924, 14.21], [-2.037, 4.927, 14.223], [1.996, 7.826, 14.971], [-2.01, 7.831, 14.971], [-0.004, 6.269, 15.874], [-0.009, 0.606, 15.894], [-0.006, 3.506, 16.912], [-0.008, 9.176, 16.914], [1.995, 6.455, 18.042], [-2.009, 6.455, 18.039], [1.997, 3.732, 19.122], [-2.012, 3.732, 19.122], [-0.008, 7.767, 19.815], [-0.007, 2.096, 19.816], [-0.008, 5.041, 20.913], [-0.008, 10.712, 20.92], [1.995, 7.99, 22.03], [-2.01, 7.991, 22.031]]}, "structure_relaxed_in_r2scan": {"lattice_angstrom": [[4.01, 5.671, 0.0], [-4.01, 5.671, 0.0], [1.988, 2.003, 38.92]], "species": ["Ge", "Ge", "Ge", "Ge", "Y", "Y", "Y", "Y", "As", "As", "Y", "As", "As", "Ga", "Ga", "Ga", "Ga", "As", "As", "Ga", "As", "Ga", "As", "Ga", "As", "Ga", "As", "Ga", "As", "Ga", "As", "Ga", "As", "Ga", "As", "Ga", "As", "Ga", "As", "Ga", "As", "Ga", "As", "Ga", "As", "Ga", "As", "As", "As", "Ga", "Ga", "Ga", "Y", "Ga", "As", "As", "As", "As", "Y", "Y", "Y", "Y", "Ge", "Ge", "Ge", "Ge", "Y", "Y", "Y", "Y", "Ge", "Ge", "Ge", "Ge", "Y", "Y", "Y", "Y"], "cartesian_positions_angstrom": [[0.032, 8.926, -15.853], [-0.018, 3.255, -15.853], [-1.996, 7.329, -15.095], [2.013, 7.35, -15.092], [2.012, 4.616, -14.276], [-1.997, 4.61, -14.186], [0.052, 1.813, -12.823], [-0.037, 7.484, -12.82], [0.157, 4.606, -12.226], [-0.141, 10.277, -12.227], [-1.997, 4.214, -10.647], [-1.998, 7.294, -10.287], [2.012, 7.226, -10.124], [0.122, 5.824, -9.974], [3.901, 5.823, -9.976], [-2.002, 8.43, -8.115], [2.008, 8.509, -7.951], [0.036, 4.264, -8.024], [-0.029, 9.935, -8.024], [0.0, 0.0, -6.015], [-2.005, 7.088, -6.015], [0.0, 5.671, -6.015], [2.005, 7.088, -6.015], [2.005, 2.835, -4.01], [0.0, 9.924, -4.01], [-2.005, 2.835, -4.01], [0.0, 4.253, -4.01], [-4.01, 5.671, -2.005], [-2.005, 7.088, -2.005], [0.0, 5.671, -2.005], [2.005, 7.088, -2.005], [2.005, 2.835, 0.0], [0.0, 9.924, 0.0], [-2.005, 2.835, 0.0], [0.0, 4.253, 0.0], [0.0, 0.0, 2.005], [-2.005, 7.088, 2.005], [0.0, 5.671, 2.005], [2.005, 7.088, 2.005], [-2.005, 8.506, 4.01], [0.0, 9.924, 4.01], [-2.005, 2.835, 4.01], [0.0, 4.253, 4.01], [0.0, 0.0, 6.015], [-2.005, 7.088, 6.015], [0.0, 5.671, 6.015], [2.005, 7.088, 6.015], [-0.026, 4.227, 8.002], [0.009, 10.008, 8.024], [-1.947, 8.455, 8.044], [1.997, 8.439, 8.041], [3.032, 5.59, 10.047], [-1.963, 4.859, 10.313], [1.122, 4.22, 10.298], [1.922, 7.697, 10.395], [-1.967, 7.634, 10.388], [-0.029, 10.492, 12.191], [-0.004, 4.877, 12.291], [-0.017, 1.998, 12.54], [-0.005, 7.682, 12.588], [2.016, 4.904, 14.212], [-2.033, 4.912, 14.208], [2.006, 7.833, 14.988], [-2.03, 7.837, 14.988], [-0.013, 6.247, 15.828], [-0.004, 0.597, 15.835], [-0.01, 3.507, 16.905], [-0.007, 9.17, 16.885], [1.993, 6.477, 18.008], [-2.011, 6.477, 18.013], [2.008, 3.75, 19.097], [-2.025, 3.749, 19.098], [-0.009, 7.769, 19.787], [-0.01, 2.095, 19.791], [-0.009, 5.038, 20.858], [-0.008, 10.712, 20.878], [1.993, 8.017, 21.98], [-2.01, 8.018, 21.981]]}}, {"contact_face": "(010)", "contact_strains_percent": [5.4, -4.6], "area_angstrom2": 68.2, "formula": "As39Ga34Ge16Y25", "electron_barrier_eV": 0.69, "hole_barrier_eV": 0.53, "interface_energy_J_per_m2": -0.77, "k_mesh": [6, 2, 1], "largest_force_eV_per_angstrom": 0.069, "relaxation_settled": true, "thickest_mixed_layer_angstrom": 2.8, "contact_atoms": 41, "contact_atoms_over_3.6_angstrom_from_the_semiconductors": 24, "structure_from_the_learned_potential": {"lattice_angstrom": [[0.0, 5.671, 0.0], [-12.029, 0.0, 0.0], [0.843, -0.279, 39.326]], "species": ["Ge", "Ge", "Ge", "Ge", "Y", "Y", "Y", "Y", "Y", "Y", "Y", "As", "Y", "Ga", "As", "As", "As", "As", "As", "Ga", "Ga", "Ga", "Ga", "Ga", "Ga", "As", "As", "As", "Ga", "As", "Ga", "As", "Ga", "As", "Ga", "As", "Ga", "As", "Ga", "As", "Ga", "As", "Ga", "As", "Ga", "As", "Ga", "As", "Ga", "As", "Ga", "As", "Ga", "As", "Ga", "As", "Ga", "As", "Ga", "As", "Ga", "As", "Ga", "As", "Ga", "As", "Ga", "As", "Ga", "As", "As", "As", "Ga", "As", "Ga", "Ga", "Ga", "As", "Y", "As", "Ga", "Ga", "As", "As", "Y", "As", "Y", "As", "Y", "Y", "Y", "Y", "Y", "Y", "Ge", "Ge", "Ge", "Ge", "Ge", "Ge", "Ge", "Ge", "Y", "Y", "Y", "Y", "Y", "Y", "Y", "Y", "Ge", "Ge", "Ge", "Ge"], "cartesian_positions_angstrom": [[-11.039, 2.352, -15.929], [-5.028, 2.359, -15.912], [-2.01, 5.18, -15.879], [-7.997, 5.244, -15.891], [-8.045, 2.4, -15.468], [-2.018, 2.334, -15.289], [-11.046, 5.185, -15.339], [-4.999, 5.198, -15.317], [-5.137, 2.348, -12.686], [-2.0, 5.207, -12.734], [-10.918, 2.34, -12.693], [-8.025, 2.478, -12.742], [-8.019, 5.283, -12.78], [-2.01, 2.364, -12.523], [-11.064, 5.141, -12.484], [-4.971, 5.146, -12.47], [-2.0, 1.342, -10.249], [-6.043, 1.605, -10.01], [-9.991, 1.605, -10.017], [-4.186, 5.726, -10.036], [-11.848, 5.724, -10.038], [-8.016, 5.794, -9.852], [-2.002, 2.788, -8.092], [-6.017, 2.866, -7.965], [-10.017, 2.863, -7.967], [-0.007, 4.235, -8.084], [-3.996, 4.235, -8.082], [-8.018, 4.268, -7.969], [0.0, 0.0, -6.015], [-2.005, 1.418, -6.015], [-8.019, 0.0, -6.015], [-10.024, 1.418, -6.015], [-4.01, 0.0, -6.015], [-6.015, 1.418, -6.015], [-10.024, 2.835, -4.01], [0.0, 4.253, -4.01], [-6.015, 2.835, -4.01], [-8.019, 4.253, -4.01], [-2.005, 2.835, -4.01], [-4.01, 4.253, -4.01], [-8.019, 0.0, -2.005], [-10.024, 1.418, -2.005], [-4.01, 0.0, -2.005], [-6.015, 1.418, -2.005], [0.0, 0.0, -2.005], [-2.005, 1.418, -2.005], [-6.015, 2.835, 0.0], [-8.019, 4.253, 0.0], [-2.005, 2.835, 0.0], [-4.01, 4.253, 0.0], [-10.024, 2.835, 0.0], [-12.029, 4.253, 0.0], [-4.01, 0.0, 2.005], [-6.015, 1.418, 2.005], [0.0, 0.0, 2.005], [-2.005, 1.418, 2.005], [-8.019, 0.0, 2.005], [-10.024, 1.418, 2.005], [-2.005, 2.835, 4.01], [-4.01, 4.253, 4.01], [-10.024, 2.835, 4.01], [-12.029, 4.253, 4.01], [-6.015, 2.835, 4.01], [-8.019, 4.253, 4.01], [0.0, 0.0, 6.015], [-2.005, 1.418, 6.015], [-8.019, 0.0, 6.015], [-10.024, 1.418, 6.015], [-4.01, 0.0, 6.015], [-6.015, 1.418, 6.015], [-11.957, 4.399, 8.042], [-8.083, 4.275, 8.047], [-1.859, 2.874, 7.881], [-3.974, 4.3, 8.124], [-10.059, 2.827, 8.043], [-6.051, 2.882, 8.016], [-8.468, 5.701, 10.067], [-6.498, 1.608, 10.031], [-1.812, 4.772, 10.171], [-1.244, 1.856, 10.12], [-10.653, 1.568, 10.169], [-4.684, 5.745, 10.482], [-10.081, 2.268, 12.644], [-7.04, 4.997, 12.707], [-10.014, 5.106, 12.865], [-1.062, 4.965, 12.903], [-6.983, 2.18, 12.832], [-4.044, 2.155, 12.938], [-1.119, 2.133, 12.949], [-4.064, 4.966, 13.235], [-10.144, 2.22, 15.541], [-7.117, 4.985, 15.572], [-1.047, 4.965, 15.689], [-4.103, 2.117, 15.719], [-10.035, 5.078, 15.989], [-7.119, 2.154, 16.17], [-1.061, 2.14, 16.195], [-4.082, 4.963, 16.234], [-11.758, 3.442, 18.053], [-8.682, 0.716, 17.928], [-5.718, 3.499, 18.018], [-2.694, 0.62, 18.076], [-11.669, 0.63, 18.576], [-8.726, 3.548, 18.539], [-5.68, 0.665, 18.607], [-2.67, 3.466, 18.64], [-11.729, 3.447, 21.012], [-8.706, 0.645, 20.961], [-5.711, 3.504, 20.99], [-2.681, 0.629, 21.033], [-11.716, 0.618, 21.613], [-8.748, 3.48, 21.518], [-5.685, 0.663, 21.582], [-2.697, 3.464, 21.64]]}, "structure_relaxed_in_r2scan": {"lattice_angstrom": [[0.0, 5.671, 0.0], [-12.029, 0.0, 0.0], [0.695, -0.399, 39.343]], "species": ["Ge", "Ge", "Ge", "Ge", "Y", "Y", "Y", "Y", "Y", "Y", "Y", "As", "Y", "Ga", "As", "As", "As", "As", "As", "Ga", "Ga", "Ga", "Ga", "Ga", "Ga", "As", "As", "As", "Ga", "As", "Ga", "As", "Ga", "As", "Ga", "As", "Ga", "As", "Ga", "As", "Ga", "As", "Ga", "As", "Ga", "As", "Ga", "As", "Ga", "As", "Ga", "As", "Ga", "As", "Ga", "As", "Ga", "As", "Ga", "As", "Ga", "As", "Ga", "As", "Ga", "As", "Ga", "As", "Ga", "As", "As", "As", "Ga", "As", "Ga", "Ga", "Ga", "As", "Y", "As", "Ga", "Ga", "As", "As", "Y", "As", "Y", "As", "Y", "Y", "Y", "Y", "Y", "Y", "Ge", "Ge", "Ge", "Ge", "Ge", "Ge", "Ge", "Ge", "Y", "Y", "Y", "Y", "Y", "Y", "Y", "Y", "Ge", "Ge", "Ge", "Ge"], "cartesian_positions_angstrom": [[-11.048, 2.354, -15.873], [-4.988, 2.4, -15.926], [-2.019, 5.164, -15.809], [-8.009, 5.248, -15.901], [-8.035, 2.408, -15.527], [-1.969, 2.33, -15.273], [-11.033, 5.202, -15.357], [-4.941, 5.242, -15.313], [-5.156, 2.329, -12.609], [-2.019, 5.205, -12.679], [-10.936, 2.32, -12.646], [-8.033, 2.427, -12.802], [-8.028, 5.226, -12.846], [-2.04, 2.378, -12.503], [-11.056, 5.103, -12.494], [-5.02, 5.115, -12.463], [-2.009, 1.317, -10.24], [-6.071, 1.595, -9.963], [-9.979, 1.591, -9.993], [-4.218, 5.738, -9.99], [-11.828, 5.728, -10.015], [-8.019, 5.701, -9.957], [-2.006, 2.783, -8.087], [-6.031, 2.884, -7.953], [-10.014, 2.87, -7.968], [-0.017, 4.234, -8.07], [-3.994, 4.234, -8.061], [-8.026, 4.283, -7.972], [0.0, 0.0, -6.015], [-2.005, 1.418, -6.015], [-8.019, 0.0, -6.015], [-10.024, 1.418, -6.015], [-4.01, 0.0, -6.015], [-6.015, 1.418, -6.015], [-10.024, 2.835, -4.01], [0.0, 4.253, -4.01], [-6.015, 2.835, -4.01], [-8.019, 4.253, -4.01], [-2.005, 2.835, -4.01], [-4.01, 4.253, -4.01], [-8.019, 0.0, -2.005], [-10.024, 1.418, -2.005], [-4.01, 0.0, -2.005], [-6.015, 1.418, -2.005], [0.0, 0.0, -2.005], [-2.005, 1.418, -2.005], [-6.015, 2.835, 0.0], [-8.019, 4.253, 0.0], [-2.005, 2.835, 0.0], [-4.01, 4.253, 0.0], [-10.024, 2.835, 0.0], [-12.029, 4.253, 0.0], [-4.01, 0.0, 2.005], [-6.015, 1.418, 2.005], [0.0, 0.0, 2.005], [-2.005, 1.418, 2.005], [-8.019, 0.0, 2.005], [-10.024, 1.418, 2.005], [-2.005, 2.835, 4.01], [-4.01, 4.253, 4.01], [-10.024, 2.835, 4.01], [-12.029, 4.253, 4.01], [-6.015, 2.835, 4.01], [-8.019, 4.253, 4.01], [0.0, 0.0, 6.015], [-2.005, 1.418, 6.015], [-8.019, 0.0, 6.015], [-10.024, 1.418, 6.015], [-4.01, 0.0, 6.015], [-6.015, 1.418, 6.015], [-11.948, 4.405, 8.045], [-8.1, 4.263, 8.024], [-1.854, 2.874, 7.897], [-3.987, 4.3, 8.113], [-10.068, 2.802, 8.048], [-6.071, 2.867, 8.024], [-8.484, 5.712, 10.012], [-6.5, 1.55, 10.016], [-1.748, 4.792, 10.193], [-1.285, 1.871, 10.143], [-10.676, 1.587, 10.196], [-4.717, 5.606, 10.397], [-10.07, 2.244, 12.687], [-7.033, 4.972, 12.744], [-10.014, 5.08, 12.855], [-1.059, 4.937, 12.922], [-6.971, 2.172, 12.802], [-4.058, 2.136, 12.995], [-1.119, 2.108, 12.983], [-4.064, 4.952, 13.216], [-10.127, 2.203, 15.603], [-7.111, 4.977, 15.618], [-1.047, 4.956, 15.744], [-4.072, 2.092, 15.773], [-10.05, 5.054, 15.877], [-7.12, 2.142, 16.215], [-1.055, 2.123, 16.156], [-4.094, 4.929, 16.2], [-11.715, 3.462, 18.113], [-8.619, 0.733, 17.968], [-5.672, 3.512, 18.048], [-2.673, 0.594, 18.168], [-11.663, 0.644, 18.588], [-8.699, 3.57, 18.542], [-5.645, 0.677, 18.62], [-2.634, 3.448, 18.656], [-11.712, 3.437, 21.046], [-8.73, 0.674, 20.974], [-5.713, 3.483, 21.008], [-2.705, 0.566, 21.069], [-11.698, 0.606, 21.594], [-8.678, 3.524, 21.444], [-5.671, 0.644, 21.562], [-2.697, 3.407, 21.661]]}}], "notes_on_the_results": {"notes": ["in cells 1 and 2 the two interfaces together are rich in the semiconductor's anions, as the search could choose among a face's endings and add atoms; a real contact with fewer to draw on could have another barrier", "at electron barriers under 0.23 eV the Fermi level is inside r²SCAN's own conduction band, whose electrons may hold the barrier up", "in all of its cells the two crystals have mixed, so the interface isn't abrupt: the barrier there is that of the mixed layer found, and not of the contact's own crystal and face, and the interface energy includes the heat of that reaction, as far as this thin cell and short search let it go", "the search could add or remove atoms at the chemical potentials given, as if from a reservoir, and the interface energy includes what that gained; had the two crystals been their only source, with pure elements left over, the same cells would give 0.65 J/m², or less if those elements reacted in turn", "the calculated gap is 0.2 to 0.4 eV narrower than the measured one"]}, "run_times": ["structure search with the learned potential PET-MAD, 5 runs (78 to 160 atoms): 378 to 850 s each on 16 vCPUs (AMD EPYC).", "r²SCAN relaxation in our DFT code, 2 runs (78 to 114 atoms): 47 to 211 s each on 16 vCPUs (AMD EPYC, Intel Xeon).", "r²SCAN single point in our DFT code (78 atoms): 308 s on 16 vCPUs (Intel Xeon).", "r²SCAN single point in our DFT code (114 atoms): 178 s on 16 vCPUs (AMD EPYC)."]}